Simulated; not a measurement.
{"formula": "Mn5AuS8", "space_group": "F-43m", "property": "electric field gradients and quadrupole couplings", "method": {"name": "r²SCAN", "program": "dft", "known_error": "In our tests on 74 crystals, none a known magnet or with a U, 83 quadrupole couplings lay typically 10% from the measured ones, but small ones can be far off, and in four salts with nearly degenerate d orbitals Fe's Mössbauer splittings were mostly 1.6 to 3 times too large."}, "notes": ["The gradients are for atoms at rest. Vzz is the tensor's principal value of largest size. A coupling is the size of eQVzz/h, for the isotope's tabulated quadrupole moment Q (Stone, IAEA, INDC(NDS)-0833, 2021). A site's number counts its element's sites in the structure's order.", "Spin–orbit coupling is left out, which can move the gradients at and beside Au. In our tests it moved some heavy elements' by next to nothing, and Bi's in Bi₂Se₃ by over half.", "The gradients are those of the magnetic state, whose order, uneven filling of the orbitals or slight distortion can give a site a gradient or an asymmetry that the structure's symmetry forbids. Where it makes a site's atoms differ, the largest is given. An NQR line leaves out the hyperfine field of that order, which would split it.", "The remaining notes are on the crystal's structure and ground state.", "Without a U, r²SCAN can turn an insulating sulfide or selenide with moments into a metal, as r²SCAN did GaV₄S₈ in our tests, though most such metals had no gap in HSE06 either.", "r²SCAN can give a metal moments that are too large, or that the real one lacks, and can choose the wrong order.", "r²SCAN's large moments on Mn made several metals' volumes over 5% too large in our tests."], "caution": "Some of these results are doubtful; see the notes after them.", "values": {"sites": {"Mn1": {"Vzz_1e21_V_per_m2": 0.0}, "Mn2": {"Vzz_1e21_V_per_m2": -0.59, "asymmetry": 0.0, "Vzz_axis": "along ⟨111⟩", "isotope": "55Mn", "quadrupole_coupling_size_MHz": 4.69, "highest_NQR_line_MHz": 1.41}, "Au": {"Vzz_1e21_V_per_m2": 0.0}, "S1": {"Vzz_1e21_V_per_m2": 3.53, "asymmetry": 0.0, "isotope": "33S", "quadrupole_coupling_size_MHz": 5.92, "highest_NQR_line_MHz": 2.96}, "S2": {"Vzz_1e21_V_per_m2": -1.02, "asymmetry": 0.0, "isotope": "33S", "quadrupole_coupling_size_MHz": 1.72, "highest_NQR_line_MHz": 0.86}}}, "structure": {"cell": {"a": 10.16}, "sites": [["Mn", "4a", 0, 0, 0], ["Mn", "16e", 0.6257, 0.6257, 0.6257], ["Au", "4c", 0.25, 0.25, 0.25], ["S", "16e", 0.3875, 0.3875, 0.3875], ["S", "16e", 0.8656, 0.8656, 0.8656]], "relaxed_in": "r²SCAN", "starting_structure": "a calculated one from the Alexandria database"}, "ground_state": {"method": "r²SCAN", "program": "dft", "energy_above_hull_meV_per_atom": 34, "magnetic_order": "ferrimagnetic"}, "notes_on_the_results": {"notes": ["By Löwdin's projections, Mn2's d orbitals hold 5.34 electrons, and dxy + dx²−y² − (dxz + dyz)/2 − dz² is −0.01, with z along the axis of Vzz. These counts move charge from anions to cations, so they compare only between sites with like neighbours, and to about 0.03 electron. A positive imbalance makes Vzz more positive, but uneven p orbitals, which aren't counted, often outweigh it.", "At S1 and S2, a coarser mesh of k-points may change the gradient by up to a quarter, or by 0.04 × 10²¹ V/m² where it is small.", "The remaining notes are on the crystal's structure and ground state.", "The Mn ions lie on a symmetry axis and, by a rough count from the net moment, may have their d level partly filled, and no run started from a Jahn–Teller distortion that alternates from ion to ion. So r²SCAN could have missed a gap that needs such a distortion, or an order of the orbitals or charges."]}, "run_times": {"this_property": ["r²SCAN single point with electric field gradients (14 atoms, 9×9×9 k-mesh, spin-polarised): 17 s on 16 vCPUs (AMD EPYC).", "r²SCAN single point with electric field gradients (14 atoms, 7×7×7 k-mesh, spin-polarised): 40 s on 4 vCPUs (AMD EPYC).", "r²SCAN single point (14 atoms, 7×7×7 k-mesh, spin-polarised): 51 s on 4 vCPUs (AMD EPYC).", "Together these used 11 vCPU-minutes."]}}